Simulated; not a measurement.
{"formula": "MgZnS2", "space_group": "P3m1", "property": "band gap", "method": {"name": "HSE06, without phonons or spin–orbit coupling, but for the values that name the coupling", "program": "dft", "known_error": "In our tests on 150 semiconductors to which it gave 1 to 4 eV, HSE06 missed the measured gap by 0.3 eV on average, and was up to about 1 eV too narrow in ionic ones."}, "structure": {"cell": {"a": 3.91, "c": 6.384}, "sites": [["Mg", "1a", 0, 0, 0], ["Zn", "1b", "1/3", "2/3", 0.498], ["S", "1a", 0, 0, 0.6145], ["S", "1b", "1/3", "2/3", 0.132]], "relaxed_in": "r²SCAN", "starting_structure": "a calculated one from the Open Quantum Materials Database"}, "values": {"band_gap_eV": 3.67, "gap_type": "direct", "valence_top_at": "Γ", "conduction_bottom_at": "Γ", "least_direct_gap_eV": 3.67, "band_gap_with_spin_orbit_eV": 3.65}, "ground_state": {"method": "r²SCAN", "program": "dft", "energy_above_hull_meV_per_atom": 32, "band_gap_eV": 3.05, "magnetic_order": "none"}, "notes_on_the_results": {"notes": ["The gap with spin–orbit coupling is HSE06's, less the 0.02 eV that the coupling takes from the gap in r²SCAN on this structure."]}, "run_times": {"this_property": ["HSE06 single point with band energies (4 atoms, 75 k-points, bands at 2 k-points): 8 s on 16 vCPUs (AMD EPYC).", "r²SCAN+SOC single point with band energies (4 atoms, 144 k-points, with a search for the band edges over many further k-points): 6 s on 16 vCPUs (AMD EPYC).", "Together these used 3.7 vCPU-minutes.", "Of these, the runs added for a study of the band edges with spin–orbit coupling (methods run: r²SCAN+SOC) used 96 vCPU-seconds.", "A calculation may also rest on runs that weren't added for it."]}}